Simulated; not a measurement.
{"formula": "Bi3AsTe6", "space_group": "R3m", "property": "point defect", "of": {"defect": "Te vacancy", "site": ["Te", "3a", 0, 0, 0.6952]}, "method": {"name": "HSE06 supercell at one k-point, with the atoms held where r²SCAN+rVV10 left them after a search in PBEsol, and corrected for its size", "program": "VASP 6.6.1, with our DFT code for the band gap and the permittivities, and pydefect 0.10.1 for the correction", "known_error": "Seven anion vacancies' levels were 0.5 eV from measured ones on average."}, "notes": ["The remaining notes are on the crystal's structure and ground state.", "Without spin–orbit coupling, the gap in r²SCAN+rVV10 of a compound of Pb, Bi or Po can be far wider than the real one, as it is in PbTe and Bi₂Te₃.", "With spin–orbit coupling a gap in r²SCAN+rVV10 is usually too narrow, so it needn't be nearer the real one than the gap without."], "caution": "Some of these results are doubtful; see the notes after them.", "structure": {"cell": {"a": 4.304, "c": 62.139}, "sites": [["Bi", "3a", 0, 0, 0], ["Bi", "3a", 0, 0, 0.1056], ["Bi", "3a", 0, 0, 0.506], ["As", "3a", 0, 0, 0.6049], ["Te", "3a", 0, 0, 0.2009], ["Te", "3a", 0, 0, 0.2998], ["Te", "3a", 0, 0, 0.4107], ["Te", "3a", 0, 0, 0.6952], ["Te", "3a", 0, 0, 0.8058], ["Te", "3a", 0, 0, 0.9148]], "relaxed_in": "r²SCAN+rVV10", "starting_structure": "a calculated one, made by putting other elements into a structure from the Materials Project or the Crystallography Open Database and relaxing it with the learned potential PET-OMat"}, "values": {"host_band_gap_eV": 0.65, "stable_charges": [2, 0], "further_charges_may_be_stable": true, "transition_levels": [{"charges": "+2/0", "above_valence_band_eV": 0.55, "below_conduction_band_eV": 0.09}]}, "ground_state": {"method": "r²SCAN+rVV10", "program": "our DFT code", "energy_above_hull_meV_per_atom": 21, "magnetic_order": "none"}, "notes_on_the_results": {"notes": ["Charges from +4 to 0 were calculated, in a supercell of 70 atoms whose images lie 11.4 Å apart. There, at one mean-value k-point, away from Γ, VASP relaxed 16 defect structures with PBEsol, and then, with r²SCAN+rVV10, the best at each charge that the defect held. A relaxation stops, often at its first step in the second functional, once it is predicted to gain under 4 meV more in the first or 8 meV in the second, and that gain is counted. One that runs out of steps may have up to 50 meV left. The size correction (after Kumagai and Oba) uses a static permittivity taken as 24 to over 200 by axis. In our DFT code's perturbation theory with r²SCAN a polar vibration is too near zero in frequency to fix the permittivity, and that vibration is taken as real and very soft. That functional gives this crystal a direct gap of only 0.48 eV, so the permittivity is a rough one, from a coarse k-mesh that avoids the points of high symmetry. Of three sites it is on the one that is lowest at a charge of +2, by 0.31 and 0.37 eV in PBEsol. Its other charges were started only there, and on another site its levels may differ. Of the six sites that Te has, only three were calculated.", "VASP then ran HSE06 on two of the defect's structures and on the perfect cell, with the atoms held. Those are the states that were stable in r²SCAN or might become so, and the hybrid hasn't tested any other charge. The valence-band top is the perfect cell's highest level, moved by r²SCAN's step from its k-point to the true top, and the gap of 0.6 eV is HSE06's by our DFT code. Spin–orbit coupling is left out, and may narrow that gap by up to about 1 eV.", "As the Fermi level rises through the gap, the defect's charge goes from +2 to 0. (+2/0) lies 0.55 eV above the valence-band top and 0.09 eV below the conduction-band bottom. It takes more than one electron at once, but there the charge +1 lies 0.09 eV higher by a hydrogen-like estimate, so near that a negative U isn't shown. No negative state was found to be stable in the gap.", "Counting from the valence-band top, the study from r²SCAN+rVV10's energies, in the same gap, has (+2/0) at 0.49 eV.", "At a charge of +2, its 3 nearest Bi (at first 3.05 Å away) move about 0.15 Å outwards. At a charge of 0, its 3 nearest Bi (at first 3.05 Å away) move by up to 0.1 Å outwards and 0.2 Å inwards.", "No run was made at a negative charge, since the search stops where PBEsol shows no level of the defect's own for more electrons, so such a state isn't ruled out."]}, "run_times": {"this_property": ["Our DFT code, r²SCAN single point, 2 runs (10 atoms): 11 s (49 k-points) and 21 s (169 k-points) on 4 vCPUs (AMD EPYC).", "Our DFT code, r²SCAN single point with band energies, 3 runs (10 atoms): from 10 s (64 k-points, bands at 4 k-points) to 36 s (100 k-points, bands at 48 k-points) on 4 vCPUs, summing to 61 s.", "Our DFT code, HSE06 single point with band energies (10 atoms, 49 k-points, bands at 3 k-points): 2.0 min on 16 vCPUs (AMD EPYC).", "Our DFT code, r²SCAN DFPT permittivity and Born charges with their ground state (10 atoms, 25 k-points): 97 s on 16 vCPUs (AMD EPYC).", "Our DFT code, r²SCAN DFPT Γ-point phonons with their ground state (10 atoms, 25 k-points): 98 s on one H100 GPU.", "pydefect, finite-size charge corrections, 15 runs: 2 to 4 s each on 4 vCPUs, summing to 39 s.", "Its runs, timed or not, include those on the perfect crystal, and the semilocal search for the defect's structures."]}}